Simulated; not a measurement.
{"material": "LaPt", "space_group": "Cmcm (63)", "method": "Plane-wave PAW DFT in our DFT code, on a perfect, fully ordered crystal, which may really be disordered, or stable only at another pressure or temperature. The main method, r²SCAN, relaxed it at 0 K within its space group, and searched its primitive cell for a lower electronic or magnetic state. Its Fermi surface is in r²SCAN, PBEsol, LAK (the meta-GGA of Lebeda, Aschebrock and Kümmel), HSE06 and r²SCAN with spin–orbit coupling, all from that structure and any moments, with no further search. Spin–orbit coupling is left out unless it's named. The interpolated bands were cut into sheets at a row of energies, for a thermal mean at 295 K, and Chambers's formula was summed over the electrons' semiclassical orbits on them, without magnetic breakdown. Except in any section on phonons, the scattering isn't calculated. Every state is assumed to have either the same mean free path λ or the same relaxation time, whose size then cancels from the weak-field Hall coefficient.", "definitions": "The Hall tensor R is that of E = (R B) × J, and is negative for electrons. Its mean is a third of its trace. The Hall density is 1/|eR|, from that mean, and counts the carriers only for a single round pocket. ρλ is the resistivity times an equal path, and its mean is that of the mean conductivity. The Hall mobility is the size of the mean R over the mean resistivity, so in an anisotropic metal it mixes directions. It's left out where the anisotropy is extreme, or puts it above the mobility for every choice of axes. The ballistic conductance is per area of the named plane. x lies along a, y in the plane of a and b, and z at right angles to both.", "tests": "Our tests, as shares of a Hall tensor's largest component (or of 0.5e-10 m³/C, if that is more), for assumed scattering: in the main method, finer meshes and sheets moved about 4,000 metals' tensors at 0 K by a median 0.3%, about one in 100 by over 10%, and the worst by 56%. Our own sum over the triangles stands in for the orbits where the usual sheets failed, where ρλ differs over tenfold between directions, or where the tensors at 0 and 295 K lie very far apart. In PBEsol, VASP with BoltzTraP2 repeated 131 cells of up to 8 atoms within a median 2.5% for equal paths and 5% for equal times, though a tenth were over about 20% off, and the worst 73%. The finer settings moved the mean transverse magnetoresistance at 100 T nm by a median 0.3% of itself and up to 20%, where it's over 0.001%. HSE06's k-mesh is twice as coarse as the others', and neither it nor the phonons' meshes were tested.", "lab_check": "Our Hall coefficients missed their lab check, which was fixed beforehand for equal paths. In 15 nonmagnetic compounds at room temperature, two of them silicides and none an aluminide, the main method's differed from the measured ones by a median 59%, with one sign wrong, and 5 of 14 elements' signs were wrong too. For equal times the compounds' differed by 57%, with no sign wrong. With the phonons' own scattering they differed by 39%, with no sign wrong, in the 14 that gave a value. Most of the measurements are of films or were read off figures, and three doubtful ones were left out. Other studies of three of our worst misses, which we looked for only afterwards, differ from those used by up to tenfold and lie nearer to ours, so these figures may overstate our errors up to twofold.", "series": ["The La–Pt system: Hall coefficients", "Crystals in Cmcm with 2 Pt and 2 X in the primitive cell: Hall coefficients", "Crystals in Cmcm with 2 La and 2 X in the primitive cell: Hall coefficients"], "doubts": ["Some of these results are doubtful; see the notes after them."], "with_the_phonons'_scattering": {"method": "The linearised Boltzmann equation was solved at 295 K, at each functional's own 0 K lattice and without spin–orbit coupling, with harmonic phonons and their couplings from density-functional perturbation theory. It leaves out thermal expansion, anharmonicity, defects and all other scattering. The mean free path is ρλ over the resistivity, averaged over three axes.", "by_method": {"r²SCAN": {"Hall_coefficient_1e-10_m3_C": {"field along a": -1.19, "field along b": -0.664, "field along c": -0.256, "mean": -0.704}, "resistivity_uohm_cm": {"along a": 19.5, "along b": 25.4, "along c": 14.0, "mean": 18.5}, "mean_free_path_nm": 5.97, "Hall_mobility_cm2_V_s": 3.8, "cell_lengths_A": [3.989, 11.196, 4.533]}, "PBEsol": {"Hall_coefficient_1e-10_m3_C": {"field along a": -0.891, "field along b": -0.492, "field along c": -0.683, "mean": -0.688}, "resistivity_uohm_cm": {"along a": 16.4, "along b": 21.6, "along c": 11.7, "mean": 15.6}, "mean_free_path_nm": 7.06, "Hall_mobility_cm2_V_s": 4.4, "cell_lengths_A": [3.942, 10.99, 4.497]}, "RPBE": {"Hall_coefficient_1e-10_m3_C": {"field along a": -0.273, "field along b": -0.432, "field along c": -0.516, "mean": -0.407}, "resistivity_uohm_cm": {"along a": 17.7, "along b": 23.6, "along c": 12.7, "mean": 16.9}, "mean_free_path_nm": 7.03, "Hall_mobility_cm2_V_s": 2.4, "cell_lengths_A": [4.033, 11.293, 4.616]}}, "the_resistivity's_lab_check": "This method missed its lab check. At room temperature the main method differed from the measured phonon-limited resistivities of 10 compounds by a factor of 1.6 on average (7 too low). Studies of one compound can differ by 70%. It differed from 16 less certain values, most of which include defects' resistance, by a factor of 1.9 on average (15 too low)."}, "Hall_coefficient_at_295_K_for_assumed_scattering_1e-10_m3_C": {"r²SCAN": {"equal_mean_free_paths": {"field along a": -1.94, "field along b": -0.475, "field along c": -0.659, "mean": -1.02}, "equal_relaxation_times": {"field along a": -1.15, "field along b": -1.06, "field along c": -0.333, "mean": -0.848}}, "PBEsol": {"equal_mean_free_paths": {"field along a": -1.44, "field along b": -0.36, "field along c": -0.474, "mean": -0.759}, "equal_relaxation_times": {"field along a": -0.703, "field along b": -0.931, "field along c": -0.395, "mean": -0.676}}, "LAK": {"equal_mean_free_paths": {"field along a": -1.94, "field along b": -0.54, "field along c": -0.665, "mean": -1.05}, "equal_relaxation_times": {"field along a": -1.11, "field along b": -1.11, "field along c": -0.321, "mean": -0.846}}, "HSE06": {"equal_mean_free_paths": {"field along a": -1.2, "field along b": -0.273, "field along c": -0.233, "mean": -0.569}, "equal_relaxation_times": {"field along a": -0.587, "field along b": -0.793, "field along c": -0.371, "mean": -0.584}}, "r²SCAN with spin–orbit coupling": {"equal_mean_free_paths": {"field along a": -0.879, "field along b": -1.12, "field along c": -0.73, "mean": -0.911}, "equal_relaxation_times": {"field along a": -0.272, "field along b": -1.85, "field along c": -0.995, "mean": -1.04}}}, "its_mean_for_equal_paths": {"sign": "All 5 methods with a value have it negative, though they share that assumption.", "range_across_methods_1e-10_m3_C": 0.481, "as_percent_of_their_mean_size": 56.0}, "from_that_mean": {"r²SCAN": {"sign": "as of electrons", "Hall_density_1e22_per_cm3": 6.09, "Hall_density_per_atom": 1.54, "Hall_mobility_for_each_nm_of_path_cm2_V_s": 0.924}, "PBEsol": {"sign": "as of electrons", "Hall_density_1e22_per_cm3": 8.23, "Hall_density_per_atom": 2.08, "Hall_mobility_for_each_nm_of_path_cm2_V_s": 0.667}, "LAK": {"sign": "as of electrons", "Hall_density_1e22_per_cm3": 5.95, "Hall_density_per_atom": 1.51, "Hall_mobility_for_each_nm_of_path_cm2_V_s": 0.947}, "HSE06": {"sign": "as of electrons", "Hall_density_1e22_per_cm3": 11.0, "Hall_density_per_atom": 2.78, "Hall_mobility_for_each_nm_of_path_cm2_V_s": 0.488}, "r²SCAN with spin–orbit coupling": {"sign": "as of electrons", "Hall_density_1e22_per_cm3": 6.85, "Hall_density_per_atom": 1.73, "Hall_mobility_for_each_nm_of_path_cm2_V_s": 0.736}}, "by_band_in_r²SCAN_for_equal_paths": {"about": "The bands near the Fermi level, upwards in energy, but for those with next to no part. Two that a screw axis sticks together on a face of the zone count as one.", "bands": [{"percent_of_the_conductivity": 90.1, "part_of_the_mean_Hall_coefficient_1e-10_m3_C": -0.099}, {"percent_of_the_conductivity": 9.9, "part_of_the_mean_Hall_coefficient_1e-10_m3_C": -0.926}]}, "magnetoresistance": {"about": "The rise of the resistivity in a field, in % and to no finer than 0.001, for equal paths. It depends only on the field times the path. A mean is over fields and currents along x, y and z. These values have no lab check.", "transverse_mean": {"r²SCAN": {"100 T nm": 1.5, "1000 T nm": 31.0}, "PBEsol": {"100 T nm": 1.4, "1000 T nm": 30.0}, "LAK": {"100 T nm": 1.5, "1000 T nm": 31.0}, "HSE06": {"100 T nm": 1.3, "1000 T nm": 29.0}, "r²SCAN with spin–orbit coupling": {"100 T nm": 0.93, "1000 T nm": 27.0}}, "longitudinal_mean": {"r²SCAN": {"100 T nm": 0.75, "1000 T nm": 16.0}, "PBEsol": {"100 T nm": 0.68, "1000 T nm": 16.0}, "LAK": {"100 T nm": 0.75, "1000 T nm": 16.0}, "HSE06": {"100 T nm": 0.63, "1000 T nm": 16.0}, "r²SCAN with spin–orbit coupling": {"100 T nm": 0.4, "1000 T nm": 11.0}}, "in_r²SCAN_at_100_T_nm": {"field along x": {"current along x": 0.61, "current along y": 3.7, "current along z": 0.64}, "field along y": {"current along x": 0.69, "current along y": 1.0, "current along z": 0.8}, "field along z": {"current along x": 0.83, "current along y": 2.4, "current along z": 0.6}}}, "Fermi_surface": {"r²SCAN": {"rho_lambda_1e-16_ohm_m2": {"along a": 11.5, "along b": 15.1, "along c": 8.53, "mean": 11.1}, "mean_speed_1e5_m_s": 6.39, "ballistic_conductance_1e15_S_m2": {"(001)": 0.796, "(100)": 0.625, "(010)": 0.549, "(110)": 0.635, "(101)": 0.741, "(011)": 0.762, "(111)": 0.726}}, "PBEsol": {"rho_lambda_1e-16_ohm_m2": {"along a": 11.7, "along b": 15.7, "along c": 8.7, "mean": 11.4}, "mean_speed_1e5_m_s": 6.23, "ballistic_conductance_1e15_S_m2": {"(001)": 0.778, "(100)": 0.61, "(010)": 0.532, "(110)": 0.62, "(101)": 0.727, "(011)": 0.745, "(111)": 0.71}}, "LAK": {"rho_lambda_1e-16_ohm_m2": {"along a": 11.3, "along b": 15.3, "along c": 8.56, "mean": 11.1}, "mean_speed_1e5_m_s": 6.37, "ballistic_conductance_1e15_S_m2": {"(001)": 0.793, "(100)": 0.631, "(010)": 0.548, "(110)": 0.64, "(101)": 0.746, "(011)": 0.759, "(111)": 0.73}}, "HSE06": {"rho_lambda_1e-16_ohm_m2": {"along a": 12.0, "along b": 16.5, "along c": 8.82, "mean": 11.7}, "mean_speed_1e5_m_s": 7.35, "ballistic_conductance_1e15_S_m2": {"(001)": 0.763, "(100)": 0.595, "(010)": 0.515, "(110)": 0.605, "(101)": 0.714, "(011)": 0.73, "(111)": 0.697}}, "r²SCAN with spin–orbit coupling": {"rho_lambda_1e-16_ohm_m2": {"along a": 11.8, "along b": 20.0, "along c": 9.29, "mean": 12.4}, "mean_speed_1e5_m_s": 6.0, "ballistic_conductance_1e15_S_m2": {"(001)": 0.715, "(100)": 0.583, "(010)": 0.45, "(110)": 0.586, "(101)": 0.696, "(011)": 0.679, "(111)": 0.677}}}, "at_0_K": {"Hall_coefficient_1e-10_m3_C": {"r²SCAN": {"equal_mean_free_paths": {"field along a": -2.01, "field along b": -0.443, "field along c": -0.679, "mean": -1.04}, "equal_relaxation_times": {"field along a": -1.12, "field along b": -1.02, "field along c": -0.266, "mean": -0.804}}}, "largest_change_of_a_component_with_finer_meshes_and_sheets_in_r²SCAN": {"equal_mean_free_paths": {"1e-10_m3_C": 0.002, "percent_of_the_largest_component": 0.1}, "equal_relaxation_times": {"1e-10_m3_C": 0.002, "percent_of_the_largest_component": 0.2}}}, "copper_calculated_likewise": {"Hall_coefficient_at_295_K_1e-10_m3_C": {"with_the_phonons'_scattering": {"r²SCAN": -0.399, "PBEsol": -0.389, "RPBE": -0.477}, "equal_mean_free_paths": {"r²SCAN": -0.357, "PBEsol": -0.358, "LAK": -0.35, "HSE06": -0.375}, "equal_relaxation_times": {"r²SCAN": -0.452, "PBEsol": -0.453, "LAK": -0.444, "HSE06": -0.472}}, "transverse_magnetoresistance_at_100_T_nm_percent": {"r²SCAN": 0.027, "PBEsol": 0.027, "LAK": 0.027, "HSE06": 0.028}}, "structure_in_r²SCAN": {"conventional_cell": {"lengths_A": [3.9894, 11.1958, 4.5333], "angles_deg": [90.0, 90.0, 90.0]}, "primitive_vectors_A": [[1.9947, -5.5979, 0.0], [1.9947, 5.5979, 0.0], [0.0, 0.0, 4.5333]], "fractional_sites": [["La", 0.8647, 0.1353, 0.25], ["La", 0.1353, 0.8647, 0.75], ["Pt", 0.5919, 0.4081, 0.25], ["Pt", 0.4081, 0.5919, 0.75]]}, "notes_on_the_results": {"doubts": ["In HSE06 the program warned of a possible lower state, with a gap or unpaired spins, though true metals can get that warning too. None was searched for."]}, "run_times": ["r²SCAN relaxation of the crystal, with a search for lower electronic states, in our DFT code (4 atoms): 151 s on 32 vCPUs (AMD EPYC).", "r²SCAN Fermi sheets at 295 K, with their orbits in a magnetic field, in our DFT code (4 atoms): 375 s on 16 vCPUs (Intel Xeon).", "r²SCAN Fermi sheets at 0 K, with their orbits in a magnetic field, in our DFT code, 2 runs (4 atoms): 33 to 232 s each on 16 vCPUs (AMD EPYC, Intel Xeon).", "PBEsol Fermi sheets at 295 K, with their orbits in a magnetic field, in our DFT code (4 atoms): 215 s on 16 vCPUs (Intel Xeon).", "LAK Fermi sheets at 295 K, with their orbits in a magnetic field, in our DFT code (4 atoms): 396 s on 16 vCPUs (AMD EPYC 9755).", "HSE06 Fermi sheets at 295 K, with their orbits in a magnetic field, in our DFT code (4 atoms): 309 s on 16 vCPUs (Intel Xeon).", "r²SCAN with spin–orbit coupling Fermi sheets at 295 K, with their orbits in a magnetic field, in our DFT code (4 atoms): 334 s on 16 vCPUs (Intel Xeon).", "r²SCAN phonons and their Hall coefficient, in our DFT code (4 atoms): 1,481 s on 32 vCPUs (AMD EPYC).", "PBEsol relaxation of the crystal, with a search for lower electronic states, in our DFT code (4 atoms): 121 s on 32 vCPUs (AMD EPYC 9755).", "PBEsol phonons and their Hall coefficient, in our DFT code (4 atoms): 1,694 s on 32 vCPUs (AMD EPYC 9755).", "RPBE relaxation of the crystal, with a search for lower electronic states, in our DFT code (4 atoms): 117 s on 32 vCPUs (AMD EPYC 9755).", "RPBE phonons and their Hall coefficient, in our DFT code (4 atoms): 989 s on 32 vCPUs (AMD EPYC)."]}